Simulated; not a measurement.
{"formula": "CaC", "space_group": "C2/m", "property": "optical response and colour of a metal", "method": {"name": "r²SCAN+rVV10", "program": "dft", "known_error": "In our tests on 21 metals, its reflectance near 633 nm missed the measured one by 4 percentage points in the median, but by 19 to 28 in copper, TiN and AuAl₂, and in an earlier test by 38 in VN."}, "notes": ["The spectrum is that of independent particles, without local fields or spin–orbit coupling. The free electrons' damping isn't calculated, but taken as 0.1 eV. The transitions between bands are smeared by 0.1 eV, and their lifetimes, which would smooth peaks and dips, are left out.", "A reflectance is a flat surface's at normal incidence, and the colour is that of its mirror reflection in daylight. They and ε are means over polarisations. The film is free-standing and has that mean ε, and the sunlight is AM1.5G. The sphere is far smaller than the wavelength, and a value for a range is a mean over photon energy.", "Local fields would change ε most for light polarised perpendicular to its layers.", "The lowest plasmon is taken as the first energy at which ε₁ rises through zero with an ε₂ under 2, or under 5 if that zero is sharp. The strongest peak of energy loss can lie far higher."], "structure": {"cell": {"a": 7.187, "b": 3.73, "c": 7.389, "beta": 116.11}, "sites": [["Ca", "4i", 0.2346, 0, 0.2341], ["C", "4i", 0.4534, 0, 0.0564]], "relaxed_in": "r²SCAN+rVV10", "starting_structure": "a calculated one from the Open Quantum Materials Database"}, "values": {"unscreened_plasma_energy_of_free_electrons_eV": 3.24, "least_unscreened_plasma_energy_over_polarisations_eV": 1.57, "polarisation_of_plasmon_and_onset": "in the direction in which the crystal conducts best", "lowest_plasmon_eV": 2.56, "interband_onset_eV": null, "width_of_clear_window_above_plasmon_eV": 0.79, "reflectance_percent": {"450 nm": 13, "550 nm": 48, "633 nm": 58, "650 nm": 59}, "permittivity_at_633_nm": {"ε1": -1.8, "ε2": 4.0}, "interband_ε2": {"0.5 eV": 16, "0.75 eV": 18, "1 eV": 9.2, "1.25 eV": 4.1, "1.5 eV": 3.7, "2 eV": 3.7, "3 eV": 1.4, "5 eV": 2.8}, "plasmonic_quality_−ε1/ε2_at_633_nm": 0.46, "colour_CIELAB": {"L*": 74, "a*": -3, "b*": 47, "C*": 47}, "sunlight_absorbed_by_an_opaque_piece_percent": 49, "daylight_through_a_10_nm_film_percent": 73, "width_of_hyperbolic_range_eV": 0.63, "absorption_of_a_small_sphere_in_water_um2_per_um3": {"400 to 700 nm": 42, "700 to 1350 nm": 13}, "mean_interband_ε2_from_800_to_2500_nm": 10}, "ground_state": {"method": "r²SCAN+rVV10", "program": "dft", "energy_above_hull_meV_per_atom": 130, "magnetic_order": "none"}, "notes_on_the_results": {"notes": ["The free electrons' plasma energy is 3.24 eV (4.2 along a, 3.4 along b and 1.6 perpendicular to the ab plane). The plasmon is given for light polarised in the direction in which the crystal conducts best. With the transitions between bands, the lowest plasmon lies at 2.56 eV, where that polarisation's ε₁ rises through zero and ε₂, with the free electrons' part, is 0.80.", "Up to 8 eV, the mean ε₂ of the transitions between bands has local peaks of 18 at 0.7 eV, 5.1 at 1.8 eV, 2.1 at 3.7 eV and 3.1 at 5.6 eV. For light polarised in the direction in which the crystal conducts best, the ε₂ of the transitions between bands is already over 1 at 0.3 eV, the lowest energy that is looked at, so no onset is given. But it falls under 1 higher up. Counting only energies below 5 eV, it stays there longest from 2.00 eV, and that stretch ends at 3.35 eV. It stays under 1 from the plasmon up to 3.35 eV, which is a clear window of 0.79 eV.", "At 633 nm, by axis, ε is −3.4 + 1.6i at 9° from a, −3.2 + 2.0i along b and 0.99 + 8.6i nearly perpendicular to the ab plane. Depending on the polarisation, the reflectance runs from 38 to 72%, a contrast of 34 points.", "Between 0.5 and 5 eV, a small sphere of it in water absorbs with its most prominent peak at 1.96 eV, where its cross-section for each volume is 90 μm² per μm³ and ε is −3.2 + 1.3i for the polarisation that absorbs most. The sphere's plasmon needs ε₁ near −3.5 and a small ε₂.", "From 1.02 eV to 1.65 eV the crystal is hyperbolic: ε₁ is negative for one polarisation and positive for another, and in both larger in size than ε₂. The loss matters least at 1.36 eV, where ε is −10 + 3.7i along a and 6.9 + 4.8i perpendicular to the ab plane. Its lower end is set by the positive ε₁, and just beyond it ε is 4.7 + 4.8i perpendicular to the ab plane. Its upper end is set by the positive ε₁, and just beyond it ε is 8.4 + 8.5i nearly perpendicular to the ab plane."]}, "run_times": {"this_property": ["r²SCAN+rVV10 single point with independent-particle optics (4 atoms, 720 k-points, 360-point k-mesh for the optics, 51 bands, k·p interpolation between the k-points): 45 s on 4 vCPUs (AMD EPYC)."]}}